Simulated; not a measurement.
{"material": "amorphous Hf₆₅Zr₁₉Y₁₁Ti₅ oxide", "family": "amorphous high-κ oxides", "design": {"base": "Hf", "second": "Zr", "second_percent": 19, "third": "Y", "third_percent": 11, "fourth": "Ti", "fourth_percent": 5, "nitrogen": 0}, "nominal_atomic_percent": {"Hf": 22.07, "O": 66.04, "Ti": 1.7, "Y": 3.74, "Zr": 6.45}, "method": "One cell of this glass, which learned potentials quenched from the melt and DFT then relaxed. One cell's values scatter about the glass's. Springs kept the hot anions from pairing. So fast a quench leaves more disorder than a real glass has, and the composition may really crystallise or unmix. VASP then calculated the cells in r²SCAN+rVV10 at one k-point, without spin. A cell counts as relaxed if no force is over 0.15 eV/Å. A learned potential proposes how the ions follow a strain or a field, and directions in which it slides are pinned. That can leave one cell's modulus a fifth too high. The moduli are Voigt's averages, an upper bound. Neighbours are counted within 1.32 times the cation's usual distance to its three nearest anions, and their means are over the cations. The mean bond length averages each kind of bond's median. The formation energy is from the elements' crystals and molecules, whose runs had their own cutoff and k-meshes, with no correction. The electrons' responses are plain r²SCAN's. The spectrum is of independent electrons on a finer mesh, with the empty bands raised by HSE06's shift. Tauc's line is fitted where α is 30,000 to 200,000 per cm, and no gap is given where it ends well below the cells' lowest transitions. The index is at 633 nm, from ε∞ in a finite field, with that spectrum's dispersion.", "check_against_measurements": {"summary": "Against measurements on dense films and bulk glasses of oxides and oxynitrides, this method's mean error, and its root-mean-square error in a change, were: density 1% low and 5% (45 cases); Young's modulus 18% low and 21% (29 cases); index 1% high and 3% (34 cases); dielectric constant κ 3% low and 37% (76 cases); Tauc gap 13% low and 23% (31 cases, and 1 with no value). Over amorphous materials of all sorts, they were 1% high and 2% for 50 bond lengths, and 1% high and 13% for 53 coordination numbers. No formation energy or thermal conductivity was compared.", "properties": {"density": {"bar": "met", "least_change_taken_as_resolved": "12%"}, "Young's modulus": {"bar": "missed, with an error in a change of 21% (23% among films), against a bar of 11% and 64% for predicting no change", "least_change_taken_as_resolved": "26%"}, "refractive index": {"bar": "missed, with an error in a change of 4.1% among films, against a bar of 3.5% and 19% for predicting no change", "least_change_taken_as_resolved": "7%"}, "dielectric constant κ": {"bar": "missed, with an error in a change of 37% (45% among films), against a bar of 15% and 90% for predicting no change", "least_change_taken_as_resolved": "57%"}, "Tauc gap": {"bar": "missed, with an error in a change of 23%, against a bar of 9% and 39% for predicting no change", "least_change_taken_as_resolved": "26%"}, "mean bond length": {"bar": "missed, with an error in a change of 2.7% among films, against a bar of 2% and 22% for predicting no change", "least_change_taken_as_resolved": "4%"}, "mean coordination number": {"bar": "missed, with an error in a change of 13% (15% among films), against a bar of 10% and 69% for predicting no change", "least_change_taken_as_resolved": "17%"}}}, "atoms_in_the_cell": {"Hf": 22, "O": 66, "Ti": 2, "Y": 4, "Zr": 6}, "density_g_per_cm3": 7.634, "youngs_modulus_gpa": 147.772, "mean_coordination": 6.324, "mean_bond_length_angstrom": 2.126, "formation_energy_ev_per_atom": -3.693, "static_dielectric_constant": 16.426, "refractive_index": 2.07, "tauc_gap_ev": 4.777, "bulk_modulus_gpa": 116.597, "shear_modulus_gpa": 57.331, "electronic_dielectric_constant": 4.155, "hse06_gap_between_levels_at_gamma_ev": 4.643, "failures": [], "structure_from_the_learned_potential": {"cubic_cell_side_angstrom": 10.946, "positions_angstrom": {"Hf": [[6.098, 6.733, 4.249], [5.518, 9.438, 8.4], [10.28, 5.646, 8.53], [10.536, 3.557, 5.623], [9.301, 0.689, 1.533], [0.879, 8.093, 5.791], [0.524, 1.419, 10.558], [3.053, 5.175, 5.207], [4.761, 4.046, 1.819], [7.109, 6.602, 8.369], [7.02, 4.512, 6.193], [8.201, 3.575, 3.326], [10.692, 10.937, 6.854], [5.016, 4.214, 9.421], [2.262, 6.951, 8.462], [8.73, 8.531, 2.367], [2.89, 7.97, 2.821], [0.306, 5.806, 3.132], [8.752, 6.197, 0.425], [2.338, 10.112, 8.931], [6.303, 0.723, 2.406], [4.598, 2.538, 4.75]], "O": [[10.774, 6.743, 4.836], [2.167, 8.91, 4.476], [9.682, 10.102, 8.312], [1.43, 9.835, 7.032], [8.264, 0.259, 6.316], [4.095, 2.469, 9.154], [1.978, 10.905, 10.873], [4.54, 7.945, 4.088], [10.196, 10.583, 10.791], [2.479, 6.669, 6.433], [3.201, 1.227, 4.252], [7.356, 1.442, 0.652], [5.828, 0.731, 4.561], [5.559, 7.569, 9.441], [0.34, 1.435, 1.689], [1.267, 4.211, 4.624], [0.946, 4.558, 1.653], [1.101, 7.487, 1.833], [1.264, 3.167, 9.974], [8.877, 7.11, 9.377], [7.426, 8.634, 8.067], [6.101, 2.65, 6.198], [3.627, 3.844, 3.545], [5.429, 5.942, 2.34], [1.561, 8.562, 9.839], [7.402, 5.144, 4.253], [6.881, 6.873, 6.235], [7.714, 10.233, 1.927], [4.229, 10.388, 9.866], [3.114, 5.042, 8.769], [7.315, 7.592, 1.058], [0.177, 1.731, 5.896], [8.556, 3.29, 5.507], [6.881, 10.259, 9.929], [8.085, 4.402, 1.478], [0.962, 5.997, 9.833], [6.901, 5.52, 10.283], [10.109, 4.005, 3.55], [5.657, 0.549, 7.987], [5.742, 3.299, 0.217], [5.825, 9.775, 6.275], [9.594, 2.082, 10.816], [10.218, 9.386, 5.64], [5.094, 5.171, 5.228], [3.331, 3.368, 6.178], [7.564, 8.193, 3.965], [4.829, 10.202, 2.611], [9.507, 4.711, 10.179], [9.51, 6.551, 2.307], [2.297, 9.825, 2.03], [5.858, 5.052, 7.841], [3.571, 8.657, 8.069], [8.528, 5.247, 7.488], [10.246, 9.87, 2.384], [0.373, 7.211, 7.665], [3.06, 3.182, 1.166], [4.121, 5.376, 0.146], [9.689, 8.208, 0.415], [1.107, 0.911, 8.54], [4.066, 8.312, 0.991], [4.812, 0.92, 0.927], [5.958, 2.807, 3.008], [6.861, 2.75, 9.082], [8.346, 1.575, 3.067], [2.379, 6.199, 3.562], [0.286, 4.23, 7.403]], "Ti": [[3.775, 10.272, 0.973], [6.583, 0.776, 6.363]], "Y": [[8.047, 8.926, 5.982], [4.136, 10.109, 4.715], [2.2, 2.937, 7.971], [1.748, 2.676, 2.906]], "Zr": [[2.039, 4.674, 0.034], [5.733, 1.223, 10.01], [0.638, 9.231, 0.831], [7.965, 3.295, 10.661], [8.694, 9.301, 9.744], [5.492, 6.986, 0.464]]}}, "structure_relaxed_by_dft": {"cubic_cell_side_angstrom": 10.917, "positions_angstrom": {"Hf": [[6.096, 6.718, 4.237], [5.498, 9.413, 8.369], [10.264, 5.646, 8.517], [10.503, 3.595, 5.606], [9.273, 0.688, 1.528], [0.873, 8.074, 5.774], [0.516, 1.418, 10.523], [3.051, 5.174, 5.188], [4.741, 4.027, 1.816], [7.092, 6.579, 8.35], [7.015, 4.508, 6.176], [8.174, 3.554, 3.319], [10.659, 0.006, 6.823], [4.992, 4.191, 9.38], [2.272, 6.94, 8.442], [8.708, 8.508, 2.362], [2.904, 7.953, 2.811], [0.317, 5.794, 3.117], [8.736, 6.17, 0.434], [2.325, 10.096, 8.897], [6.29, 0.708, 2.413], [4.591, 2.545, 4.742]], "O": [[10.753, 6.671, 4.857], [2.161, 8.882, 4.454], [9.674, 10.04, 8.274], [1.437, 9.814, 6.995], [8.26, 0.282, 6.326], [4.058, 2.455, 9.121], [1.965, 10.876, 10.831], [4.53, 7.92, 4.097], [10.161, 10.556, 10.755], [2.482, 6.665, 6.417], [3.194, 1.223, 4.265], [7.33, 1.448, 0.662], [5.824, 0.725, 4.551], [5.523, 7.544, 9.405], [0.335, 1.429, 1.68], [1.274, 4.205, 4.608], [0.924, 4.534, 1.648], [1.109, 7.456, 1.825], [1.246, 3.162, 9.931], [8.861, 7.088, 9.362], [7.403, 8.608, 8.062], [6.089, 2.648, 6.183], [3.614, 3.835, 3.533], [5.421, 5.926, 2.336], [1.559, 8.538, 9.804], [7.397, 5.137, 4.238], [6.867, 6.848, 6.227], [7.684, 10.198, 1.899], [4.214, 10.358, 9.85], [3.113, 5.035, 8.754], [7.303, 7.58, 1.042], [0.182, 1.773, 5.906], [8.528, 3.274, 5.48], [6.865, 10.259, 9.888], [8.055, 4.389, 1.474], [0.961, 5.986, 9.811], [6.871, 5.504, 10.258], [10.086, 3.99, 3.533], [5.6, 0.552, 7.947], [5.71, 3.278, 0.204], [5.833, 9.741, 6.26], [9.562, 2.072, 10.781], [10.193, 9.366, 5.603], [5.092, 5.146, 5.204], [3.329, 3.372, 6.163], [7.558, 8.173, 3.969], [4.807, 10.161, 2.621], [9.48, 4.69, 10.152], [9.484, 6.534, 2.311], [2.29, 9.799, 2.02], [5.843, 5.038, 7.812], [3.562, 8.65, 8.028], [8.518, 5.236, 7.466], [10.221, 9.846, 2.374], [0.376, 7.206, 7.647], [3.039, 3.151, 1.162], [4.104, 5.352, 0.16], [9.674, 8.18, 0.42], [1.068, 0.905, 8.505], [4.064, 8.29, 0.982], [4.798, 0.915, 0.939], [5.949, 2.803, 3.002], [6.828, 2.746, 9.046], [8.317, 1.547, 3.074], [2.391, 6.178, 3.537], [0.304, 4.248, 7.385]], "Ti": [[3.763, 10.245, 0.962], [6.568, 0.785, 6.35]], "Y": [[8.032, 8.91, 5.983], [4.116, 10.074, 4.734], [2.162, 2.925, 7.923], [1.727, 2.648, 2.919]], "Zr": [[2.031, 4.65, 0.04], [5.702, 1.219, 9.988], [0.634, 9.193, 0.817], [7.935, 3.281, 10.632], [8.675, 9.277, 9.726], [5.484, 6.952, 0.455]]}}, "run_times": ["melt and quench on the learned potential PET-MAD-S 1.6 (with VASP's single points, to correct its pressure), 6 runs (98 to 100 atoms): 4,722 to 13,597 s each on 4 vCPUs (AMD EPYC, Intel Xeon).", "r²SCAN+rVV10 relaxation in VASP, 6 runs (98 to 100 atoms): 352 to 1,405 s each on 16 vCPUs (AMD EPYC).", "r²SCAN response to a field in VASP, 4 runs (100 atoms): 974 to 2,596 s each on 16 vCPUs (AMD EPYC, Intel Xeon).", "r²SCAN+rVV10 force constants in VASP, 4 runs (100 atoms): 719 to 922 s each on 16 vCPUs (Intel Xeon).", "r²SCAN+rVV10 elastic constants in VASP, 6 runs (98 to 100 atoms): 1,121 to 2,693 s each on 16 vCPUs (AMD EPYC, Intel Xeon).", "HSE06 levels in VASP, 4 runs (100 atoms): 194 to 354 s each on 16 vCPUs (AMD EPYC, Intel Xeon).", "r²SCAN optical spectrum in VASP, 4 runs (100 atoms): 554 to 1,175 s each on 16 vCPUs (AMD EPYC, Intel Xeon)."]}